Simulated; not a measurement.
{"formula": "TlCuPaS3", "space_group": "Cmcm", "property": "band gap", "method": {"name": "HSE06, without phonons or spin–orbit coupling", "program": "dft", "known_error": "We have no test on such magnets, and in our tests on four magnetic dioxides of actinides HSE06 missed the measured gap by 0.3 eV on average."}, "notes": ["Whether the gap is direct is judged in the zone of the magnetic cell, which is twice as large as the crystal's primitive cell and folds its bands.", "Spin–orbit coupling, which is left out, may narrow this gap.", "In our tests on 202 insulators with thallium, it took 0.15 eV off the gap in the median, and up to 1.0.", "HSE06 with spin–orbit coupling isn't set up here for magnets.", "The remaining notes are on the crystal's structure and ground state.", "Few compounds of Pa have been made, so a missing competing phase is likelier than usual.", "A partly filled 5f shell has several states in r²SCAN, and a calculation can end in one that is up to 0.1 eV per atom above the lowest, with another gap and another ranking of the magnetic orders.", "r²SCAN puts the filled 5f levels of protactinium too high and the empty ones too low, so the real gap may be much wider than r²SCAN's.", "The ground state's two gaps alone don't show whether spin–orbit coupling has inverted the bands.", "r²SCAN can choose the wrong magnetic order, or give one to a crystal that really has none."], "caution": "The crystal's structure or ground state is in some doubt; see the notes after the results.", "values": {"band_gap_eV": 2.24, "gap_type": "indirect, but nearly direct", "least_direct_gap_eV": 2.26, "band_gap_with_spin_orbit_eV": null}, "structure": {"cell": {"a": 4.023, "b": 14.009, "c": 10.452}, "sites": [["Tl", "4c", 0, 0.2552, 0.25], ["Cu", "4c", 0, 0.5351, 0.25], ["Pa", "4a", 0, 0, 0], ["S", "4c", 0, 0.9406, 0.25], ["S", "8f", 0, 0.3755, 0.5645]], "relaxed_in": "r²SCAN", "starting_structure": "a calculated one from the Open Quantum Materials Database"}, "ground_state": {"method": "r²SCAN", "program": "dft", "energy_above_hull_meV_per_atom": 0, "band_gap_eV": 0.65, "band_gap_with_spin_orbit_eV": 0.35, "magnetic_order": "antiferromagnetic"}, "notes_on_the_results": {"notes": ["The remaining notes are on the crystal's structure and ground state.", "The ground state's moments on protactinium are the spins alone, without the orbital moments that spin–orbit coupling brings. The real moments on protactinium, and their order, may be quite different, or they may vanish."]}, "run_times": {"this_property": ["HSE06 single point with band energies, with its SCF unconverged (24 atoms, 12 k-points, bands at 8 k-points, spin-polarised): 3.2 min on 16 vCPUs (Intel Xeon).", "HSE06 single point with band energies, 2 runs (24 atoms, 12 k-points, bands at 8 k-points, spin-polarised): 19 to 51 min each on 16 vCPUs (AMD EPYC).", "PBEsol+U single point, with its SCF unconverged (24 atoms, 6 k-points, spin-polarised): 4.7 min on 4 vCPUs (Intel Xeon).", "PBEsol+U single point, 2 runs (24 atoms, 6 k-points, spin-polarised): 19 s to 5.9 min each on 4 vCPUs (AMD EPYC).", "PBEsol+U search for the lowest filling of the orbitals (24 atoms, 6 k-points, spin-polarised, light settings): 2.8 min on 4 vCPUs (AMD EPYC).", "Together these used 20 vCPU-hours."]}}